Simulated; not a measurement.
{"formula": "Cu2Ti3W(PO4)6", "space_group": "P1", "property": "electric field gradients and quadrupole couplings", "method": {"name": "r²SCAN+U (U = 1.4 eV on Ti and 3 eV on W)", "program": "dft", "known_error": "In our tests on 74 crystals, none a known magnet or with a U, 83 quadrupole couplings lay typically 10% from the measured ones, but small ones can be far off, and in four salts with nearly degenerate d orbitals Fe's Mössbauer splittings were mostly 1.6 to 3 times too large."}, "notes": ["The gradients are for atoms at rest. Vzz is the tensor's principal value of largest size. A coupling is the size of eQVzz/h, for the isotope's tabulated quadrupole moment Q (Stone, IAEA, INDC(NDS)-0833, 2021). A site's number counts its element's sites in the structure's order.", "Spin–orbit coupling is left out, which can move the gradients at and beside W. In our tests it moved some heavy elements' by next to nothing, and Bi's in Bi₂Se₃ by over half.", "We haven't compared a gradient at W with measurement, so the known error doesn't cover it.", "The gradients are those of the magnetic state, whose order, uneven filling of the orbitals or slight distortion can give a site a gradient or an asymmetry that the structure's symmetry forbids. Where it makes a site's atoms differ, the largest is given. An NQR line leaves out the hyperfine field of that order, which would split it.", "The remaining notes are on the crystal's structure and ground state.", "r²SCAN binds monovalent Cu in oxides too weakly against divalent Cu and the metal, by about 0.1 eV for each Cu atom in our test against measurement. So it makes Cu₂O unstable against CuO and Cu, though the real one is stable.", "The gap in r²SCAN+U may be too narrow, but a U on Mo or W can also open a gap in a crystal that is really a metal.", "The magnetic orders were compared without spin–orbit coupling, which is strong on W, and can change which is lowest.", "r²SCAN+U can choose the wrong magnetic order, or give one to a crystal that really has none.", "With a U, an order of the d orbitals can distort a crystal far more than it really does."], "caution": "Some of these results are doubtful; see the notes after them.", "structure": {"cell": {"a": 8.637, "b": 8.64, "c": 8.705, "alpha": 60.25, "beta": 60.41, "gamma": 60.25}, "sites": [["Cu", "1a", 0, 0, 0], ["Cu", "1a", 0.267, 0.7408, 0.517], ["Ti", "1a", 0.2103, 0.4517, 0.932], ["Ti", "1a", 0.4946, 0.7382, 0.0797], ["Ti", "1a", 0.9793, 0.2539, 0.5822], ["W", "1a", 0.7028, 0.9651, 0.4257], ["P", "1a", 0.1068, 0.6304, 0.2577], ["P", "1a", 0.3111, 0.1418, 0.756], ["P", "1a", 0.3791, 0.0686, 0.256], ["P", "1a", 0.5961, 0.5649, 0.7554], ["P", "1a", 0.8114, 0.3593, 0.2534], ["P", "1a", 0.8829, 0.8548, 0.7579], ["O", "1a", 0.0519, 0.4795, 0.4442], ["O", "1a", 0.0764, 0.6928, 0.7606], ["O", "1a", 0.1255, 0.1452, 0.7609], ["O", "1a", 0.1583, 0.5766, 0.0924], ["O", "1a", 0.2124, 0.1169, 0.4248], ["O", "1a", 0.2692, 0.329, 0.7692], ["O", "1a", 0.2689, 0.6677, 0.2451], ["O", "1a", 0.3514, 0.2185, 0.0723], ["O", "1a", 0.36, 0.9733, 0.9255], ["O", "1a", 0.3961, 0.8752, 0.2671], ["O", "1a", 0.4284, 0.5379, 0.7668], ["O", "1a", 0.466, 0.1267, 0.573], ["O", "1a", 0.5545, 0.6065, 0.9266], ["O", "1a", 0.5661, 0.0463, 0.2561], ["O", "1a", 0.6257, 0.5209, 0.2441], ["O", "1a", 0.6359, 0.7305, 0.5765], ["O", "1a", 0.7249, 0.8037, 0.9377], ["O", "1a", 0.7677, 0.385, 0.7478], ["O", "1a", 0.8024, 0.1811, 0.264], ["O", "1a", 0.8449, 0.3245, 0.427], ["O", "1a", 0.853, 0.8824, 0.5859], ["O", "1a", 0.9028, 0.0299, 0.7394], ["O", "1a", 0.937, 0.8202, 0.2422], ["O", "1a", 0.9754, 0.4061, 0.0777]], "relaxed_in": "r²SCAN+U (U = 1.4 eV on Ti and 3 eV on W)", "starting_structure": "a calculated one from the Materials Project"}, "values": {"sites": {"Cu1": {"Vzz_1e21_V_per_m2": -7.8, "asymmetry": 0.42, "Vzz_axis": "towards a neighbouring O", "isotope": "63Cu", "quadrupole_coupling_size_MHz": 41.5, "highest_NQR_line_MHz": 21.3}, "Cu2": {"Vzz_1e21_V_per_m2": -7.02, "asymmetry": 0.39, "Vzz_axis": "towards a neighbouring O", "isotope": "63Cu", "quadrupole_coupling_size_MHz": 37.3, "highest_NQR_line_MHz": 19.1}, "Ti1": {"Vzz_1e21_V_per_m2": 2.4, "asymmetry": 0.61, "isotope": "49Ti", "quadrupole_coupling_size_MHz": 14.3, "highest_NQR_line_MHz": 2.95}, "Ti2": {"Vzz_1e21_V_per_m2": 2.53, "asymmetry": 0.57, "isotope": "49Ti", "quadrupole_coupling_size_MHz": 15.1, "highest_NQR_line_MHz": 3.12}, "Ti3": {"Vzz_1e21_V_per_m2": 1.55, "asymmetry": 0.69, "isotope": "49Ti", "quadrupole_coupling_size_MHz": 9.28, "highest_NQR_line_MHz": 1.89}, "W": {"Vzz_1e21_V_per_m2": -19.0, "asymmetry": 0.65}, "P1": {"Vzz_1e21_V_per_m2": 1.3, "asymmetry": 0.89}, "P2": {"Vzz_1e21_V_per_m2": -1.68, "asymmetry": 0.6}, "P3": {"Vzz_1e21_V_per_m2": -0.82, "asymmetry": 0.66}, "P4": {"Vzz_1e21_V_per_m2": 1.3, "asymmetry": 0.24}, "P5": {"Vzz_1e21_V_per_m2": 1.01, "asymmetry": 0.52}, "P6": {"Vzz_1e21_V_per_m2": -1.22, "asymmetry": 0.48}, "O1": {"Vzz_1e21_V_per_m2": 9.78, "asymmetry": 0.1, "isotope": "17O", "quadrupole_coupling_size_MHz": 6.05, "highest_NQR_line_MHz": 1.81}, "O2": {"Vzz_1e21_V_per_m2": 9.04, "asymmetry": 0.87, "isotope": "17O", "quadrupole_coupling_size_MHz": 5.6, "highest_NQR_line_MHz": 1.51}, "O3": {"Vzz_1e21_V_per_m2": 8.89, "asymmetry": 0.9, "isotope": "17O", "quadrupole_coupling_size_MHz": 5.5, "highest_NQR_line_MHz": 1.48}, "O4": {"Vzz_1e21_V_per_m2": 9.77, "asymmetry": 0.15, "isotope": "17O", "quadrupole_coupling_size_MHz": 6.05, "highest_NQR_line_MHz": 1.81}, "O5": {"Vzz_1e21_V_per_m2": 9.86, "asymmetry": 0.14, "isotope": "17O", "quadrupole_coupling_size_MHz": 6.11, "highest_NQR_line_MHz": 1.82}, "O6": {"Vzz_1e21_V_per_m2": 9.42, "asymmetry": 0.16, "isotope": "17O", "quadrupole_coupling_size_MHz": 5.83, "highest_NQR_line_MHz": 1.74}, "O7": {"Vzz_1e21_V_per_m2": 9.43, "asymmetry": 0.22, "isotope": "17O", "quadrupole_coupling_size_MHz": 5.84, "highest_NQR_line_MHz": 1.73}, "O8": {"Vzz_1e21_V_per_m2": 9.8, "asymmetry": 0.09, "isotope": "17O", "quadrupole_coupling_size_MHz": 6.07, "highest_NQR_line_MHz": 1.82}, "O9": {"Vzz_1e21_V_per_m2": 9.77, "asymmetry": 0.11, "isotope": "17O", "quadrupole_coupling_size_MHz": 6.05, "highest_NQR_line_MHz": 1.81}, "O10": {"Vzz_1e21_V_per_m2": 8.74, "asymmetry": 0.95, "isotope": "17O", "quadrupole_coupling_size_MHz": 5.41, "highest_NQR_line_MHz": 1.44}, "O11": {"Vzz_1e21_V_per_m2": 9.52, "asymmetry": 0.26, "isotope": "17O", "quadrupole_coupling_size_MHz": 5.89, "highest_NQR_line_MHz": 1.75}, "O12": {"Vzz_1e21_V_per_m2": 10.9, "asymmetry": 0.15, "isotope": "17O", "quadrupole_coupling_size_MHz": 6.73, "highest_NQR_line_MHz": 2.01}, "O13": {"Vzz_1e21_V_per_m2": 10.0, "asymmetry": 0.05, "isotope": "17O", "quadrupole_coupling_size_MHz": 6.19, "highest_NQR_line_MHz": 1.86}, "O14": {"Vzz_1e21_V_per_m2": 10.2, "asymmetry": 0.27, "isotope": "17O", "quadrupole_coupling_size_MHz": 6.31, "highest_NQR_line_MHz": 1.87}, "O15": {"Vzz_1e21_V_per_m2": 9.47, "asymmetry": 0.16, "isotope": "17O", "quadrupole_coupling_size_MHz": 5.86, "highest_NQR_line_MHz": 1.75}, "O16": {"Vzz_1e21_V_per_m2": 10.6, "asymmetry": 0.25, "isotope": "17O", "quadrupole_coupling_size_MHz": 6.54, "highest_NQR_line_MHz": 1.94}, "O17": {"Vzz_1e21_V_per_m2": 9.93, "asymmetry": 0.1, "isotope": "17O", "quadrupole_coupling_size_MHz": 6.15, "highest_NQR_line_MHz": 1.84}, "O18": {"Vzz_1e21_V_per_m2": 9.53, "asymmetry": 0.18, "isotope": "17O", "quadrupole_coupling_size_MHz": 5.9, "highest_NQR_line_MHz": 1.76}, "O19": {"Vzz_1e21_V_per_m2": 10.3, "asymmetry": 0.15, "isotope": "17O", "quadrupole_coupling_size_MHz": 6.37, "highest_NQR_line_MHz": 1.9}, "O20": {"Vzz_1e21_V_per_m2": 9.85, "asymmetry": 0.02, "isotope": "17O", "quadrupole_coupling_size_MHz": 6.1, "highest_NQR_line_MHz": 1.83}, "O21": {"Vzz_1e21_V_per_m2": 10.7, "asymmetry": 0.07, "isotope": "17O", "quadrupole_coupling_size_MHz": 6.62, "highest_NQR_line_MHz": 1.98}, "O22": {"Vzz_1e21_V_per_m2": 9.6, "asymmetry": 0.21, "isotope": "17O", "quadrupole_coupling_size_MHz": 5.94, "highest_NQR_line_MHz": 1.77}, "O23": {"Vzz_1e21_V_per_m2": -9.43, "asymmetry": 0.96, "isotope": "17O", "quadrupole_coupling_size_MHz": 5.84, "highest_NQR_line_MHz": 1.55}, "O24": {"Vzz_1e21_V_per_m2": 9.75, "asymmetry": 0.11, "isotope": "17O", "quadrupole_coupling_size_MHz": 6.04, "highest_NQR_line_MHz": 1.81}}}, "ground_state": {"method": "r²SCAN+U", "program": "dft", "energy_above_hull_meV_per_atom": 42, "magnetic_order": "ferromagnetic", "kind_of_order_is_decided_in_this_method": false}, "notes_on_the_results": {"notes": ["By Löwdin's projections, Cu1's d orbitals hold 9.77 electrons, and dxy + dx²−y² − (dxz + dyz)/2 − dz² is +0.20, with z along the axis of Vzz; Cu2's d orbitals hold 9.78 electrons, and dxy + dx²−y² − (dxz + dyz)/2 − dz² is +0.18, with z along the axis of Vzz. These counts move charge from anions to cations, so they compare only between sites with like neighbours, and to about 0.03 electron. A positive imbalance makes Vzz more positive, but uneven p orbitals, which aren't counted, often outweigh it.", "Where the asymmetry is near 1, Vzz's sign and axis say little.", "The remaining notes are on the crystal's structure and ground state.", "The crystal's relaxation moved far from the starting structure.", "The crystal's relaxation began in space group R3 with 36 atoms in the primitive cell, and didn't keep that symmetry.", "The magnetic order is undecided, since the lowest states are too close to rank with confidence. The spins lie 8.6 Å or more apart and hardly couple, so they would be paramagnetic at all but the lowest temperatures.", "The electrons with a U may settle in several states, and this is the lowest that a search found in this cell."]}, "run_times": {"this_property": ["r²SCAN+U single point with electric field gradients (36 atoms, 120 k-points, spin-polarised): 3.1 min on 16 vCPUs (AMD EPYC).", "r²SCAN+U single point (36 atoms, 120 k-points, spin-polarised): 2.2 min on 16 vCPUs (AMD EPYC).", "Together these used 86 vCPU-minutes."]}}